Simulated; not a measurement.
{"formula": "Y8Pt3Te4S", "space_group": "R-3m", "property": "electric field gradients and quadrupole couplings", "method": {"name": "r²SCAN+rVV10", "program": "dft", "known_error": "In our tests on 74 crystals, 83 quadrupole couplings of various elements lay typically 10% from the measured ones, and within 25% four times in five, though small ones can be far off."}, "notes": ["The gradients are for atoms at rest. Vzz is the tensor's principal value of largest size. A coupling is the size of eQVzz/h, for the isotope's tabulated quadrupole moment Q (Stone, IAEA, INDC(NDS)-0833, 2021). A site's number counts its element's sites in the structure's order.", "Spin–orbit coupling is left out, which can move the gradients at and beside Pt and Te. In our tests it moved some heavy elements' by next to nothing, and Bi's in Bi₂Se₃ by over half."], "caution": "Some of these results are doubtful; see the notes after them.", "structure": {"cell": {"a": 8.286, "c": 21.415}, "sites": [["Y", "6c", 0, 0, 0.2362], ["Y", "18h", 0.1639, 0.8361, 0.0953], ["Pt", "9d", 0.5, 0, 0.5], ["Te", "3a", 0, 0, 0], ["Te", "9e", 0.5, 0, 0], ["S", "3b", 0, 0, 0.5]], "relaxed_in": "r²SCAN+rVV10", "starting_structure": "a calculated one from the Alexandria database"}, "values": {"sites": {"Y1": {"Vzz_1e21_V_per_m2": -1.9, "asymmetry": 0.0}, "Y2": {"Vzz_1e21_V_per_m2": -2.75, "asymmetry": 0.94}, "Pt": {"Vzz_1e21_V_per_m2": null}, "Te1": {"Vzz_1e21_V_per_m2": 4.2, "asymmetry": 0.0}, "Te2": {"Vzz_1e21_V_per_m2": 7.67, "asymmetry": 0.22}, "S": {"Vzz_1e21_V_per_m2": 1.0, "asymmetry": 0.0, "Vzz_axis": "along c", "isotope": "33S", "quadrupole_coupling_size_MHz": 1.67, "highest_NQR_line_MHz": 0.835}}}, "ground_state": {"method": "r²SCAN+rVV10", "program": "dft", "energy_above_hull_meV_per_atom": 59, "magnetic_order": "none"}, "notes_on_the_results": {"notes": ["In 10²¹ V/m², Vzz comes out as +10.2 (asymmetry 0.50) at Pt. That isn't given as a value, since it's what is left of large parts that cancel, on which our codes have disagreed.", "By Löwdin's projections, S's p orbital along the axis of Vzz holds 1.62 electrons, and the two across it 1.60 each on average. These counts move charge from anions to cations, so they compare only between sites with like neighbours, and to about 0.03 electron. In our tests an imbalance of under 0.2 electron followed the gradient poorly.", "At Y1, Y2, Te1 and Te2, a coarser mesh of k-points may change the gradient by up to a quarter, or by 0.04 × 10²¹ V/m² where it is small.", "Where the asymmetry is near 1, Vzz's sign and axis say little."]}, "run_times": {"this_property": ["r²SCAN+rVV10 single point with electric field gradients, 2 runs (16 atoms): 12 s (6×6×6 k-mesh) and 29 s (448 k-points) on 16 vCPUs.", "r²SCAN+rVV10 single point (16 atoms, 8×8×8 k-mesh): 47 s on 16 vCPUs (Intel Xeon).", "Together these used 23 vCPU-minutes."]}}